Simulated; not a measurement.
{"formula": "RuAsP", "space_group": "Pmn2_1", "property": "Mössbauer parameters", "of": {"nucleus": "99Ru"}, "method": {"name": "r²SCAN", "program": "dft", "known_error": "In our tests its isomer shifts missed 11 measured ones by 0.06 mm/s on average, of a range of 1.9."}, "notes": ["The parameters are for atoms at rest. Velocities are for the γ ray of 89.4 keV. The coupling is eQVzz, for the excited level's tabulated quadrupole moment Q of +231 mb (Stone, IAEA, INDC(NDS)-0833, 2021).", "The isomer shift is against Ru metal, from the density at the nucleus by a straight line that is fitted to the measured shifts of 11 sites. Four of those are complex ions, which we calculated in salts of our own choice. We haven't compared this nucleus's calculated couplings with measured ones.", "Where the asymmetry is near 1, the signs and Vzz's axis say little."], "values": {"sites": {"Ru": {"isomer_shift_mm_per_s": -0.32, "quadrupole_coupling_mm_per_s": 1.21, "Vzz_1e21_V_per_m2": 15.7, "asymmetry": 0.87, "Vzz_axis": "along a"}}}, "structure": {"cell": {"a": 2.947, "b": 5.284, "c": 6.049}, "sites": [["Ru", "2a", 0, 0.2332, 0], ["As", "2a", 0, 0.4119, 0.3769], ["P", "2a", 0, 0.0772, 0.6367]], "relaxed_in": "r²SCAN", "starting_structure": "a calculated one from the Open Quantum Materials Database"}, "ground_state": {"method": "r²SCAN", "program": "dft", "energy_above_hull_meV_per_atom": 6, "magnetic_order": "none"}, "notes_on_the_results": {"notes": ["By Löwdin's projections, Ru's d orbitals hold 7.40 electrons, and dxy + dx²−y² − (dxz + dyz)/2 − dz² is +0.22, with z along the axis of Vzz. These counts move charge from anions to cations, so they compare only between sites with like neighbours, and to about 0.03 electron. A positive imbalance makes Vzz more positive, but uneven p orbitals, which aren't counted, often outweigh it.", "The remaining notes are on the crystal's structure and ground state.", "At its size, the gap in r²SCAN is typically 20 to 40% too narrow, by our tests, and can be under half the real one."]}, "run_times": {"this_property": ["r²SCAN single point with electric field gradients (6 atoms, 396 k-points): 12 s on 4 vCPUs (AMD EPYC).", "r²SCAN single point (6 atoms, 396 k-points): 16 s on 4 vCPUs (AMD EPYC).", "Together these used 1.9 vCPU-minutes."]}}